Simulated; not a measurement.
{"film": "porous organosilicate glass (SiCOH) with two methyl groups to three Si", "guest": "Re", "method": "Plane-wave PAW DFT in our DFT code, at Γ, in fixed periodic cells with one added atom of the guest. Many starts were proposed by a learned potential, and r²SCAN found every structure here, with a cutoff of 330 eV, coarse grids and a held total spin. Energies are single points at those structures, with a free spin and the program's search for lower electronic states, in r²SCAN, r²SCAN+rVV10 and PBEsol at 570 eV, and in HSE06 and DD-PBE0 at 510 eV. (The cutoffs are smooth, and the program's warnings quote their upper ends, 10% higher.) Another method may prefer another site, spin or path than r²SCAN's. DD-PBE0 is PBE0 with 1/ε∞ of exact exchange, here 0.54. A full shell with a wide gap was tested for a magnetic state only in r²SCAN. There is no spin–orbit coupling, and no thermal or zero-point term. A cell's highest filled and lowest empty Kohn–Sham levels are given where they lie at the guest, shifted for its images, which can put them outside the gap.", "cells": "The film is modelled by 5 periodic cells, with no surface, which were chosen from 12 for a low energy and a wide gap. Each was built from chosen groups, with no dangling bond, by Wooten, Winer and Weaire's bond switching on our own rough springs, at a chosen 1.12 g/cm³ and around a pore about 1 nm wide, so its chemistry is assumed, and a deposited film has more defects. The learned potential PET-MAD-S 1.6 then relaxed each, with or without a brief anneal, and kept whichever of 50 or more local disturbances lowered it, and r²SCAN+rVV10 relaxed it to zero stress. This record uses 3 of them.", "check_against_measurements": "We found no measured energy of solution or charge level to check these against. Ten ions' bonds in silica, two silicate glasses and As₂Se₃ were a mean of 3.7% from those in X-ray absorption, and mostly too long, which missed our mark of 3%. The measured ions have compensating charges nearby, which these lack, and six are in a glass of another composition.", "known_errors": "Cells scatter by a median 0.14 eV, and in 10 trials another seed's first search moved the stablest energy by a mean of 0.15 eV (each about 6% of a typical one), and at worst by 0.65 eV. In cells four times as large, 9 energies at charge +1 moved by a mean of 0.02 eV (about 1%), 16 at +2 by 0.10 eV (2%), and 10 at higher charges by 0.25 eV (5%), and at worst by 0.53 eV. About a tenth of charged sites have a potential that is centred away from the guest, and can be further off. VASP's r²SCAN, at the same structures, differed from 21 energies of solution by a mean of 0.04 eV (1.5%). A search twice as hard found a site over 0.1 eV lower for 16 of 81 charges, and ended that much higher for 3. Real films have rarer and deeper sites, and other defects, than a few small cells do, and their density may differ.", "film_alone": {"atoms_in_a_cell": {"Si": 27, "C": 18, "O": 45, "H": 54}, "density_g_per_cm3": 1.29, "r²SCAN_permittivity_at_Γ_as_a_median_of_three_cells": {"static": 2.59, "optical": 1.85}, "gap_at_Γ_eV": {"r²SCAN": 6.39, "r²SCAN+rVV10": 6.26, "PBEsol": 5.65, "HSE06": 7.02, "DD-PBE0": 10.24}}, "definitions": "An energy of solution is that of moving one atom from its own crystal (hcp Re, relaxed in each semilocal method on a dense mesh), or from the vacuum, to the lowest site found in a cell. Any electrons go to or from the middle of that method's gap. A real contact sets another Fermi level, and each eV higher adds the charge × 1 eV, so a negative energy needn't mean that the metal dissolves. A charge is the whole cell's, and needn't be the guest's oxidation state. Its images are corrected by Kumagai and Oba's scheme. Charges from 0 to +2 were tried. A learned potential relaxed over 100 starts in a cell, in its voids and its bonds, and at each charge r²SCAN relaxed the lowest few and some others. The guest replaces no atom, so a slow reaction with the film could end lower. A charge has values only if r²SCAN leaves no loose electron, hole or spin in the film in at least half of the cells, though the film's own bonds may take up or give a pair of electrons. A level under 0 or over the gap lies in a band. Two of the film's atoms count as bonded up to 0.33 Å over their covalent radii's sum, unless both are Si, Ge, B or P and they share two or more N, O or C neighbours. A bond is listed as broken or made only if their distance also changes by over 0.5 Å, and a metal's contacts with metals, Si or Ge aren't listed.", "stablest_charge_at_mid-gap": {"r²SCAN": "+1", "r²SCAN+rVV10": "+1", "PBEsol": "+1", "HSE06": "+1", "DD-PBE0": "+1"}, "its_mean_energy_of_solution_eV": {"from_its_crystal": {"r²SCAN": 5.16, "r²SCAN+rVV10": 5.23, "PBEsol": 5.22}, "from_the_free_atom": {"r²SCAN": -2.34, "r²SCAN+rVV10": -2.73, "PBEsol": -3.56, "HSE06": -1.92, "DD-PBE0": -1.26}}, "references'_moments_μB": {"the_free_atom": 5.0}, "mean_charge_levels_over_the_valence_edge_eV": {"r²SCAN": {"+2/+1": 0.15, "+1/0": 3.44}, "r²SCAN+rVV10": {"+2/+1": 0.21, "+1/0": 3.48}, "PBEsol": {"+2/+1": -0.45, "+1/0": 3.36}, "HSE06": {"+2/+1": 0.96, "+1/0": 4.15}, "DD-PBE0": {"+2/+1": 3.62, "+1/0": 6.17}}, "methods_agree_on": {"the_stablest_charge": true, "the_sign_from_its_crystal": true, "the_sign_from_the_free_atom": true}, "by_charge": {"0": {"mean_from_its_crystal_eV": {"r²SCAN": 5.41, "r²SCAN+rVV10": 5.58, "PBEsol": 5.76}, "mean_from_the_free_atom_eV": {"r²SCAN": -2.1, "r²SCAN+rVV10": -2.38, "PBEsol": -3.03, "HSE06": -1.28, "DD-PBE0": -0.21}, "r²SCAN_lowest_sites": {"cell 1": {"from_its_crystal_eV": 5.4, "film's_bonds_changed": {"broken": {"C–H": 3}}, "neighbours_Å": "H 1.64, H 1.68, H 1.69, C 1.72, O 2.32, O 2.67", "guest's_Bader_charge_e": 1.33, "cell's_moment_μB": 1.0, "guest's_Hirshfeld_moment_μB": 0.84, "highest_filled_level": {"over_the_film's_valence_edge_eV": 3.28, "share_on_the_guest": 0.44}, "lowest_empty_level": {"over_the_film's_valence_edge_eV": 5.05, "share_on_the_guest": 0.52}, "atoms_within_3.6_Å_of_the_guest_xyz": "H -1.04 0.95 -0.83; H -1.45 0.04 0.86; H 0.49 0.01 -1.61; C 0.81 1.33 0.72; O 1.02 -1.98 0.65; O -1.14 -2.34 -0.59; Si -0.30 -3.00 0.64; H -1.54 -1.96 2.48; Si 1.87 2.51 1.61; O 3.25 -0.77 1.24"}, "cell 2": {"from_its_crystal_eV": 5.35, "film's_bonds_changed": {"broken": {"C–H": 3}}, "neighbours_Å": "H 1.64, H 1.64, H 1.67, C 1.83, C 2.07", "guest's_Bader_charge_e": 1.37, "cell's_moment_μB": 1.0, "guest's_Hirshfeld_moment_μB": 0.84, "highest_filled_level": {"over_the_film's_valence_edge_eV": 1.93, "share_on_the_guest": 0.46}, "lowest_empty_level": {"over_the_film's_valence_edge_eV": 3.87, "share_on_the_guest": 0.58}, "atoms_within_3.6_Å_of_the_guest_xyz": "H 0.40 1.53 -0.41; H -0.49 0.49 -1.49; H -0.63 -1.19 -0.99; C -1.25 0.14 1.34; C 1.93 -0.07 0.75; H 2.45 -0.63 -0.04; H -2.09 0.84 1.30; H 2.44 0.88 0.87; Si -1.06 -1.09 2.71; O 0.50 -1.59 2.72; Si 1.99 -1.02 2.36; H 0.89 3.17 1.13; H 0.48 -3.47 -0.65; H -3.20 -1.54 -0.43"}, "cell 3": {"from_its_crystal_eV": 5.47, "film's_bonds_changed": {"broken": {"Si–C": 1, "C–H": 2}}, "neighbours_Å": "H 1.68, H 1.69, C 1.73, Si 2.38, O 2.39, O 2.45", "guest's_Bader_charge_e": 0.8, "cell's_moment_μB": 1.0, "guest's_Hirshfeld_moment_μB": 0.79, "highest_filled_level": {"over_the_film's_valence_edge_eV": 3.38, "share_on_the_guest": 0.45}, "lowest_empty_level": {"over_the_film's_valence_edge_eV": 5.05, "share_on_the_guest": 0.5}, "atoms_within_3.6_Å_of_the_guest_xyz": "H -0.93 -0.89 1.08; H 0.30 1.62 -0.35; C -0.80 -0.48 -1.45; Si -1.87 1.38 0.50; O 2.34 -0.22 0.42; O 0.85 0.88 2.13; H -1.34 -0.72 -2.36; Si 2.40 0.37 1.98; O -1.45 2.12 1.94; H 1.86 0.83 -2.54; Si -0.35 1.63 3.01; O -2.15 2.63 -0.53; Si 3.38 -0.17 -0.89; O -3.39 0.79 0.77"}}}, "+1": {"mean_from_its_crystal_eV": {"r²SCAN": 5.16, "r²SCAN+rVV10": 5.23, "PBEsol": 5.22}, "mean_from_the_free_atom_eV": {"r²SCAN": -2.34, "r²SCAN+rVV10": -2.73, "PBEsol": -3.56, "HSE06": -1.92, "DD-PBE0": -1.26}, "r²SCAN_lowest_sites": {"cell 1": {"from_its_crystal_eV": 5.06, "charge_correction_in_that_eV": 0.51, "film's_bonds_changed": {"broken": {"Si–C": 1, "C–H": 2}}, "neighbours_Å": "H 1.63, H 1.64, C 1.70, O 2.18, O 2.24", "guest's_Bader_charge_e": 0.98, "cell's_moment_μB": 0, "highest_filled_level": {"over_the_film's_valence_edge_eV": -0.69, "share_on_the_guest": 0.4}, "lowest_empty_level": {"over_the_film's_valence_edge_eV": 3.65, "share_on_the_guest": 0.36}, "atoms_within_3.6_Å_of_the_guest_xyz": "H -0.99 1.26 0.31; H -1.57 -0.07 -0.47; C 0.50 0.72 -1.46; O -0.08 -2.17 0.22; O 1.83 -0.89 0.94; Si 0.77 2.01 1.15; H 0.88 1.08 -2.41; Si 1.50 -2.52 0.71; O 2.34 1.60 1.53; O -0.01 2.24 2.56; Si 2.89 0.11 1.83; Si -1.47 -3.14 0.08; O 0.82 3.43 0.38; H -2.98 -1.58 1.23"}, "cell 2": {"from_its_crystal_eV": 5.18, "charge_correction_in_that_eV": 0.54, "film's_bonds_changed": {"broken": {"Si–C": 1, "C–H": 3}, "made": {"C–H": 1}}, "neighbours_Å": "H 1.64, H 1.64, C 1.70, O 2.21, O 2.25", "guest's_Bader_charge_e": 1.03, "cell's_moment_μB": 0, "highest_filled_level": {"over_the_film's_valence_edge_eV": -0.63, "share_on_the_guest": 0.41}, "lowest_empty_level": {"over_the_film's_valence_edge_eV": 3.7, "share_on_the_guest": 0.38}, "atoms_within_3.6_Å_of_the_guest_xyz": "H 1.51 0.41 0.48; H 0.36 1.60 0.08; C -0.53 -0.07 1.62; O -1.83 0.43 -1.16; O -0.88 -1.82 -0.98; Si 1.70 -1.61 0.73; H 0.19 0.46 -2.52; H 1.89 0.06 -1.99; H -0.87 -0.16 2.64; Si -2.34 -1.15 -1.45; C 1.24 0.35 -2.82; O 0.95 -3.05 0.41; Si -0.30 -3.38 -0.56; O 3.05 -1.59 -0.16; O 2.10 -1.59 2.30; Si -2.67 1.91 -1.27; H -1.60 3.12 0.57"}, "cell 3": {"from_its_crystal_eV": 5.26, "charge_correction_in_that_eV": 0.44, "film's_bonds_changed": {"broken": {"C–H": 3}}, "neighbours_Å": "H 1.61, H 1.63, H 1.63, C 1.71, O 2.30, O 2.34, O 2.41", "guest's_Bader_charge_e": 1.45, "cell's_moment_μB": 0, "lowest_empty_level": {"over_the_film's_valence_edge_eV": 3.8, "share_on_the_guest": 0.38}, "atoms_within_3.6_Å_of_the_guest_xyz": "H -0.19 -0.60 1.48; H 1.16 0.27 1.11; H -1.34 -0.81 0.46; C 0.79 -1.45 -0.46; O -1.48 0.94 -1.49; O 1.32 1.50 -1.21; O -1.28 1.88 0.81; Si -2.23 2.10 -0.53; O 0.25 0.23 -3.26; Si 1.64 0.88 -2.73; Si -0.34 2.86 1.78; O 0.95 3.17 0.82; Si -1.32 0.62 -3.14; H 0.73 1.14 3.20; Si 1.48 3.10 -0.70; Si 1.57 -3.02 -1.05"}}}, "+2": {"mean_from_its_crystal_eV": {"r²SCAN": 8.21, "r²SCAN+rVV10": 8.15, "PBEsol": 8.5}, "mean_from_the_free_atom_eV": {"r²SCAN": 0.71, "r²SCAN+rVV10": 0.2, "PBEsol": -0.29, "HSE06": 0.64, "DD-PBE0": 0.24}, "r²SCAN_lowest_sites": {"cell 1": {"from_its_crystal_eV": 8.03, "charge_correction_in_that_eV": 2.02, "film's_bonds_changed": {"broken": {"C–H": 1}}, "neighbours_Å": "H 1.62, C 2.07, O 2.08, O 2.10, O 2.39, O 2.40", "guest's_Bader_charge_e": 1.72, "cell's_moment_μB": 3.0, "guest's_Hirshfeld_moment_μB": 2.5, "highest_filled_level": {"over_the_film's_valence_edge_eV": -1.91, "share_on_the_guest": 0.58}, "lowest_empty_level": {"over_the_film's_valence_edge_eV": 0.76, "share_on_the_guest": 0.68}, "atoms_within_3.6_Å_of_the_guest_xyz": "H 0.33 1.56 0.29; C -1.90 0.46 0.69; O 1.50 -0.43 1.38; O -1.05 0.54 -1.73; O 2.12 -0.46 -1.00; O 0.19 -2.07 -1.21; H -2.43 -0.48 0.91; H -1.93 1.11 1.56; Si -2.40 1.24 -0.91; Si 1.43 -1.48 -2.12; O -0.54 -2.69 1.13; Si 2.95 -0.55 0.44; Si -0.07 0.86 -3.09; O 0.77 -0.52 -3.23; O 0.84 2.07 -2.60; Si -0.08 -3.43 -0.25; Si 1.42 -0.54 3.08; H 0.05 3.36 1.01"}, "cell 2": {"from_its_crystal_eV": 8.26, "charge_correction_in_that_eV": 1.69, "film's_bonds_changed": {"broken": {"Si–C": 1, "C–H": 2}, "made": {"Si–O": 1}}, "neighbours_Å": "H 1.63, H 1.64, C 1.72, O 2.30, O 2.30, O 2.47", "guest's_Bader_charge_e": 1.5, "cell's_moment_μB": 1.0, "guest's_Hirshfeld_moment_μB": 1.02, "highest_filled_level": {"over_the_film's_valence_edge_eV": -1.41, "share_on_the_guest": 0.67}, "lowest_empty_level": {"over_the_film's_valence_edge_eV": 1.13, "share_on_the_guest": 0.66}, "atoms_within_3.6_Å_of_the_guest_xyz": "H 0.70 0.74 -1.27; H 1.00 -1.24 -0.39; C -1.21 -0.61 -1.06; O -0.67 1.97 0.98; O 1.56 1.04 1.34; O -0.49 -1.08 2.16; H -1.97 -0.95 -1.76; Si 0.74 2.41 1.75; O -2.61 0.45 1.76; Si -2.30 1.98 1.31; Si -2.09 -0.89 2.44; Si 2.84 0.22 2.03"}, "cell 3": {"from_its_crystal_eV": 8.34, "charge_correction_in_that_eV": 2.02, "film's_bonds_changed": {"broken": {"C–H": 1}}, "neighbours_Å": "H 1.63, O 2.06, C 2.06, O 2.07, O 2.34, O 2.42", "guest's_Bader_charge_e": 1.71, "cell's_moment_μB": 3.0, "guest's_Hirshfeld_moment_μB": 2.48, "highest_filled_level": {"over_the_film's_valence_edge_eV": -2.05, "share_on_the_guest": 0.55}, "lowest_empty_level": {"over_the_film's_valence_edge_eV": 0.56, "share_on_the_guest": 0.66}, "atoms_within_3.6_Å_of_the_guest_xyz": "H 0.13 1.43 0.78; O -1.59 -0.54 1.19; C -0.53 1.28 -1.53; O 1.80 0.32 -0.98; O 0.69 -0.84 2.07; O 0.03 -2.32 -0.68; H -1.07 0.73 -2.31; H -1.11 2.15 -1.23; Si 1.24 1.61 -1.99; Si -0.78 -1.49 2.35; Si 2.99 -0.89 -0.82; O 2.89 -1.27 0.75; Si 2.38 -0.75 2.21; Si -3.23 0.09 1.15; Si 0.97 -2.71 -2.08; O -0.77 -2.98 1.77"}}}}, "doubts": ["The cells are too small for a higher charge, which may be stabler.", "Some of these results are doubtful; see the notes after them."], "notes_on_the_results": {"doubts": ["At charge +2, the cells' sites rank quite differently in DD-PBE0 than in r²SCAN, so the mean there is probably too high, and its levels unsure."]}, "run_times": ["the guest's starting places, by geometry alone, 3 runs: 21 to 23 s each on 4 vCPUs (AMD EPYC 9755).", "relaxations with a learned potential, and not DFT, 18 runs (145 atoms): 4 to 42 s each on one shared H100.", "relaxations at each charge, in r²SCAN at the searches' cutoff, in our DFT code, 3 runs (145 atoms): 263 to 296 s each on one H100.", "single points in r²SCAN, then r²SCAN+rVV10, then PBEsol, with the search for lower states, in our DFT code, 12 runs (144 to 145 atoms): 53 to 465 s each on 8 vCPUs (AMD EPYC, AMD EPYC 9755).", "single points in HSE06, then DD-PBE0, with the search for lower states, in our DFT code, 3 runs (144 atoms): 16 to 21 s each on one H200.", "relaxations at each charge, in r²SCAN at the searches' cutoff, in our DFT code, 3 runs (145 atoms): 833 to 1,343 s each on 4 vCPUs (AMD EPYC 9755).", "single points in HSE06, then DD-PBE0, with the search for lower states, in our DFT code, 9 runs (145 atoms): 31 to 52 s each on one H100.", "relaxations of the film with the guest taken out, in r²SCAN at the searches' cutoff, in our DFT code, 3 runs (144 atoms): 590 to 662 s each on 4 vCPUs (AMD EPYC 9755).", "single points in r²SCAN, with the search for lower states, in our DFT code (144 atoms): 108 s on 8 vCPUs (AMD EPYC 9755).", "the free atom in r²SCAN, in our DFT code (1 atoms): 25 s on 8 vCPUs (AMD EPYC).", "the free atom in r²SCAN+rVV10, in our DFT code (1 atoms): 38 s on 8 vCPUs (AMD EPYC).", "the free atom in PBEsol, in our DFT code (1 atoms): 18 s on 8 vCPUs (AMD EPYC).", "the free atom in HSE06, in our DFT code (1 atoms): 29 s on 8 vCPUs (AMD EPYC).", "the free atom in DD-PBE0, in our DFT code (1 atoms): 68 s on 8 vCPUs (AMD EPYC 9755).", "the guest's own crystal, relaxed in r²SCAN, in our DFT code (2 atoms): 18 s on 8 vCPUs (AMD EPYC).", "the guest's own crystal, relaxed in r²SCAN+rVV10, in our DFT code (2 atoms): 19 s on 8 vCPUs (AMD EPYC).", "the guest's own crystal, relaxed in PBEsol, in our DFT code (2 atoms): 13 s on 8 vCPUs (AMD EPYC)."]}